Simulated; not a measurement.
{"formula": "In2SbP", "space_group": "I-42d", "property": "surface energy and band edges", "of": {"face": "(0 0 1)", "termination": "half a plane of In, with SbP at 1.54 Å beneath it as cut"}, "method": {"name": "r²SCAN+rVV10 on a slab, with HSE06 for the band edges that are marked so", "program": "dft", "known_error": "In our tests on ten faces, ionisation energies were on average 0.4 eV off in HSE06 and 0.8 in r²SCAN, and up to 1.1 and 1.7 too low (MgO), and seven faces' affinities 0.3 and 0.4 eV off on average, and up to 0.9 and 1.2; the surface energy is untested."}, "notes": ["The cut leaves half of one plane on each side, and a face that ends in a whole plane can have very different values.", "The cut breaks 5.2 In–P (2.57 Å) and 5.2 In–Sb (2.81 Å) bonds per nm², for the two new faces together.", "The slab is bare and stoichiometric. A learned potential (PET-OMat) chose its cut and starting positions, from which r²SCAN+rVV10 relaxed it, with its middle held. A reconstruction may have been missed.", "The remaining notes are on the crystal's structure and ground state.", "With spin–orbit coupling a gap in r²SCAN+rVV10 is usually too narrow, so it needn't be nearer the real one than the gap without."], "caution": "Some of these results are doubtful; see the notes after them.", "values": {"surface_energy_J_per_m2": 0.83, "ionisation_energy_eV": 4.67, "electron_affinity_eV": 4.19, "ionisation_energy_hse06_eV": 4.78, "electron_affinity_hse06_eV": 4.01, "gap_at_face_eV": 0.48, "tensile_surface_stress_averaged_over_directions_N_per_m": 0.4, "outer_atoms_move_out_from_slab_middle_A": {"In": -1.24}}, "structure": {"cell": {"a": 6.208, "c": 12.323}, "sites": [["In", "8d", 0.2835, 0.25, 0.125], ["Sb", "4a", 0, 0, 0], ["P", "4b", 0, 0, 0.5]], "relaxed_in": "r²SCAN+rVV10", "starting_structure": "a calculated one from the Alexandria database", "slab": {"atoms": 32, "thickness_A": 24.6, "surface_cell": {"a": 6.21, "b": 6.21, "gamma": 90.0}}}, "ground_state": {"method": "r²SCAN+rVV10", "program": "dft", "energy_above_hull_meV_per_atom": 22, "magnetic_order": "none"}, "notes_on_the_results": {"notes": ["Relaxing moves In atoms by up to 1.2 Å, so the values are of a face that has rearranged, and may no longer end as it was cut.", "The values leave out spin–orbit coupling, which takes the crystal's gap from 0.48 to 0.38 eV, and can move both band edges.", "The remaining notes are on the crystal's structure and ground state.", "In r²SCAN+rVV10, a gap as narrow as this crystal's is often half the real one, or less."]}, "run_times": {"this_property": ["The learned potential PET-OMat, first guess at the structure, which DFT may not use (8 atoms): 9 s on 4 vCPUs (AMD EPYC).", "The learned potential PET-OMat, screening and relaxations of candidate slabs, 4 runs (at most 128 atoms): from 43 s (1 face) to 4.7 min (13 faces) on 16 vCPUs, summing to 7.3 min.", "r²SCAN+rVV10 relaxation in a fixed cell, 4 runs (cell with vacuum): from 19 s (24 atoms, 9 k-points, 4 steps) to 2.6 min (64 atoms, 8 k-points, 8 steps) on 16 vCPUs (AMD EPYC), summing to 5.4 min.", "r²SCAN+rVV10 relaxation in a fixed cell, 2 runs (cell with vacuum): 4 s (24 atoms, 16 k-points, 4 steps) and 5 s (40 atoms, 9 k-points, 6 steps) on one H100 GPU.", "r²SCAN+rVV10 single point, 11 runs: from 17 s (24 atoms, 16 k-points, cell with vacuum) to 4.7 min (64 atoms, 36 k-points, cell with vacuum) on 16 vCPUs, summing to 14 min.", "r²SCAN+rVV10 single point, 4 runs: from 8 s (8 atoms, 128 k-points) to 31 s (24 atoms, 9 k-points, cell with vacuum) on 4 vCPUs (AMD EPYC), summing to 80 s.", "r²SCAN+rVV10 single point with band energies, 3 runs (cell with vacuum): from 44 s (32 atoms, 25 k-points, bands at 16 k-points) to 3.0 min (64 atoms, 15 k-points, bands at 17 k-points) on 16 vCPUs (AMD EPYC), summing to 5.3 min.", "r²SCAN+rVV10 single point with band energies (8 atoms, 75 k-points, bands at 1 k-point): 9 s on 4 vCPUs (AMD EPYC).", "HSE06 single point with band energies (8 atoms, 75 k-points, bands at 1 k-point): 26 s on 16 vCPUs (AMD EPYC).", "HSE06 single point, 3 runs (cell with vacuum): from 7.0 min (24 atoms, 9 k-points) to 58 min (48 atoms, 6 k-points) on 16 vCPUs (AMD EPYC), summing to 74 min.", "Together these used 28 vCPU-hours and 9 s of an H100.", "These runs were for 3 cuts of its faces together."]}}